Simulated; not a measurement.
{"formula": "SrCuZn2", "space_group": "R3m", "property": "optical response and colour of a metal", "method": {"name": "r²SCAN", "program": "dft", "known_error": "In our tests on 21 metals, its reflectance near 633 nm missed the measured one by 4 percentage points in the median, but by 19 to 28 in copper, TiN and AuAl₂, and in an earlier test by 38 in VN."}, "notes": ["The spectrum is that of independent particles, without local fields or spin–orbit coupling. The free electrons' damping isn't calculated, but taken as 0.1 eV. The transitions between bands are smeared by 0.1 eV, and their lifetimes, which would smooth peaks and dips, are left out.", "A reflectance is a flat surface's at normal incidence, and the colour is that of its mirror reflection in daylight. They and ε are means over polarisations. The film is free-standing and has that mean ε, and the sunlight is AM1.5G. The sphere is far smaller than the wavelength, and a value for a range is a mean over photon energy.", "r²SCAN puts the filled d bands of Cu too high, so any transitions from them begin too low, in a true metal by some tenths of an eV.", "The lowest plasmon is taken as the first energy at which ε₁ rises through zero with an ε₂ under 2, or under 5 if that zero is sharp. The strongest peak of energy loss can lie far higher."], "values": {"unscreened_plasma_energy_of_free_electrons_eV": 5.94, "least_unscreened_plasma_energy_over_polarisations_eV": 3.41, "polarisation_of_plasmon_and_onset": "across c", "lowest_plasmon_eV": 3.12, "interband_onset_eV": null, "width_of_clear_window_above_plasmon_eV": 0.0, "reflectance_percent": {"450 nm": 59, "550 nm": 65, "633 nm": 64, "650 nm": 65}, "permittivity_at_633_nm": {"ε1": -8.5, "ε2": 8.7}, "interband_ε2": {"0.5 eV": 61, "0.75 eV": 28, "1 eV": 17, "1.25 eV": 12, "1.5 eV": 8.8, "2 eV": 8.2, "3 eV": 3.3, "5 eV": 4.6}, "plasmonic_quality_−ε1/ε2_at_633_nm": 0.98, "colour_CIELAB": {"L*": 84, "a*": -4, "b*": 6, "C*": 8}, "sunlight_absorbed_by_an_opaque_piece_percent": 30, "daylight_through_a_10_nm_film_percent": 48, "width_of_hyperbolic_range_eV": 0.0, "absorption_of_a_small_sphere_in_water_um2_per_um3": {"400 to 700 nm": 41, "700 to 1350 nm": 5.1}, "mean_interband_ε2_from_800_to_2500_nm": 21}, "structure": {"cell": {"a": 4.295, "c": 16.25}, "sites": [["Sr", "3a", 0, 0, 0], ["Cu", "3a", 0, 0, 0.1884], ["Zn", "3a", 0, 0, 0.5096], ["Zn", "3a", 0, 0, 0.8102]], "relaxed_in": "r²SCAN", "starting_structure": "a calculated one from the Alexandria database"}, "ground_state": {"method": "r²SCAN", "program": "dft", "energy_above_hull_meV_per_atom": 0, "magnetic_order": "none"}, "notes_on_the_results": {"notes": ["The free electrons' plasma energy is 5.94 eV (6.9 across c and 3.4 along c). The plasmon is given for light polarised across c, where the crystal conducts best. With the transitions between bands, the lowest plasmon lies at 3.12 eV, where that polarisation's ε₁ rises through zero and ε₂, with the free electrons' part, is 2.8. With such a loss a zero counts only if its width is under a fifth of its energy, and this one's width is 0.52 eV. By axis, the lowest plasmons are: 3.12 eV across c and none under 8 eV (a zero at 2.56 eV is too damped) along c.", "Up to 8 eV, the mean ε₂ of the transitions between bands has a local peak of 8.5 at 3.8 eV. For light polarised across c, the ε₂ of the transitions between bands is already over 1 at 0.3 eV, the lowest energy that is looked at, so no onset is given. It is over 1 at the plasmon, so no clear window, in which it would stay under 1, opens there.", "At 633 nm, by axis, ε is −12 + 8.9i across c and −1.8 + 8.1i along c. Depending on the polarisation, it reflects 73% across c and 44% along c, a contrast of 29 points.", "Between 0.5 and 5 eV, a small sphere of it in water absorbs with its most prominent peak at 2.86 eV, where its cross-section for each volume is 118 μm² per μm³ and ε is −3.4 + 1.9i for the polarisation that absorbs most. The sphere's plasmon needs ε₁ near −3.5 and a small ε₂.", "From 3.70 eV to 4.98 eV, ε₁ is negative for one polarisation and positive for another, and that is the widest of several such stretches. But to count as hyperbolic it has to be larger in size than ε₂ in both, and no such range is 0.05 eV wide. Within that stretch it comes nearest at 4.02 eV, where ε is −4.5 + 7.1i across c and 4.0 + 6.3i along c."]}, "run_times": {"this_property": ["r²SCAN single point with independent-particle optics (4 atoms, 700 k-points, 175-point k-mesh for the optics, 58 bands, k·p interpolation between the k-points): 39 s on 4 vCPUs (AMD EPYC)."]}}